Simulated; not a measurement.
{"formula": "TiCoNiGe", "space_group": "I-4m2", "property": "orbital make-up of the electronic states", "method": {"name": "r²SCAN, with Löwdin's projections of the states", "program": "our DFT code", "known_error": "In our tests on 61 crystals, our DFT code and VASP agreed within 0.05 eV on a centre and 1 point on a share nine times in ten, but another choice of orbitals often changes a share by 10 to 60% of itself, and typically moves a centre by 0.1 eV, or by 0.3 for an early metal's d and 0.7 for a metal's p."}, "notes": ["Our DFT code projects the states on free atoms' orbitals, made orthogonal by Löwdin's method, and our own script averages over energy, so counts and shares are approximate.", "A shell's centre is the mean energy of the middle 80% of its filled states, over all its element's atoms, and its marks are the means around their 10% and 90% points. Its count includes its share of the bonds, so a formally empty shell has one too.", "Energies are from the Fermi level, and states are counted down to −12 eV, or −17 for Ti 3d, Ge 4s and Ge 4p. A shell may have gaps between its marks, so its centre is a mean and needn't be a level. Weight in a distant band can pull a mark far out, and the centre too.", "Densities of states are of both spins, and are converged to about 5%, except beside narrow peaks and in dips. Those at the Fermi level are averaged over about 0.1 eV, so beside a steep edge they take in its tail.", "The rest of the states lies in shells that aren't named, such as most elements' outer s, or in no orbital, as between the atoms. Most metals' empty p shells aren't projected on, so their neighbours' counts and shares take in part of that weight.", "The remaining notes are on the crystal's structure and ground state.", "r²SCAN puts the magnetic metals Cr, Fe and Co too low in energy beside many of their compounds, so one that has been made can seem unstable, most of all where that element is among its competing phases.", "r²SCAN can give a metal moments that are too large, or that the real one lacks, and can choose the wrong order."], "structure": {"cell": {"a": 3.901, "c": 6.494}, "sites": [["Ti", "2a", 0, 0, 0], ["Co", "2c", 0, 0.5, 0.25], ["Ni", "2d", 0, 0.5, 0.75], ["Ge", "2b", 0, 0, 0.5]], "relaxed_in": "r²SCAN", "starting_structure": "a calculated one from the Alexandria database"}, "values": {"filled_shells": {"Ti 3d": {"electrons_per_atom": 3.0, "centre_eV": -2.69, "lower_mark_eV": -5.8, "upper_mark_eV": -0.6}, "Co 3d": {"electrons_per_atom": 7.9, "centre_eV": -2.28, "lower_mark_eV": -4.1, "upper_mark_eV": -1.0}, "Ni 3d": {"electrons_per_atom": 8.9, "centre_eV": -2.61, "lower_mark_eV": -4.2, "upper_mark_eV": -1.2}, "Ge 4s": {"electrons_per_atom": 1.4, "centre_eV": -10.23, "lower_mark_eV": -11.3, "upper_mark_eV": -6.1}, "Ge 4p": {"electrons_per_atom": 3.3, "centre_eV": -4.54, "lower_mark_eV": -6.5, "upper_mark_eV": -1.5}}, "states_at_the_fermi_level_per_eV_per_atom": 0.37, "mean_states_per_eV_per_atom_in_ranges_from_the_fermi_level": {"−1.5 to 0 eV": 0.76, "−0.3 to 0 eV": 0.41, "0 to 0.3 eV": 0.22, "0 to 1.5 eV": 0.74}, "shares_at_the_fermi_level_percent": {"Ti 3d": 33, "Co 3d": 26, "Ni 3d": 24, "Ge 4p": 9, "Ge 4s": 1, "the rest": 8}, "states_at_the_fermi_level_per_eV_per_atom_of_its_element": {"Ti 3d": 0.48, "Co 3d": 0.38, "Ni 3d": 0.36, "Ge 4s": 0.009, "Ge 4p": 0.13}}, "ground_state": {"method": "r²SCAN", "program": "our DFT code", "energy_above_hull_meV_per_atom": 109, "magnetic_order": "ferromagnetic"}, "notes_on_the_results": {"notes": ["Within 1.5 eV of the Fermi level the density of states, per eV and atom and averaged over about 0.1 eV, is highest (1.58) at the lower end of that range. Within 1.5 eV of the Fermi level it is lowest (0.17) at +0.20 eV."]}, "run_times": {"this_property": ["Our DFT code, r²SCAN single point with density of states (4 atoms, 11×11×11 k-mesh, 20×20×20 k-mesh for the density of states, spin-polarised): 42 s on 16 vCPUs (Intel Xeon)."]}}